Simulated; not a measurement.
{"step": "Ti(N(CH3)2)2* → Ti(CH3NCH2)(N(CH3)2)* + H*", "face": "C54-TiSi₂(111)", "about": "Part of a network of reactions for the thermal atomic layer deposition of TiSi2 on itself. The slab was cut from the crystal at rev-vdW-DF2's lattice (a = 4.805, b = 8.267, c = 8.541 Å), and is 6.9 Å thick, with its lowest 42% of atoms held and Si outermost. In rev-vdW-DF2 it had the lowest surface energy of 26 endings of 9 low-index faces that aren't polar, each in its smallest cell, at chemical potentials midway between those of the film's equilibria with its two neighbouring solids. In rev-vdW-DF2's tests of this slab with Cl, CO and an adatom, a finer k-mesh than the energies' moved an energy of adsorption by up to 0.01 eV (1.1%), a wider cell (where the site was the same) by 0.006 eV (0.5%), and more held layers by 0.04 eV (3.5%), where the percentages are of those energies' mean size. The film is taken to be this form of the crystal, though it may grow in another, or be amorphous.", "method": "Plane-wave PAW DFT in our DFT code. rev-vdW-DF2 made the structures and vibrations, from starts that learned potentials proposed, and r²SCAN+rVV10, optB88-vdW and RPBE are single points on those structures. optB88-vdW is close kin to rev-vdW-DF2, so their agreement shows little, and RPBE has no dispersion, so it binds large fragments too weakly. A star marks what is adsorbed. Each fragment is alone in its cell on a clean face, where a film that grows is crowded and rough. Energies are electronic, with no zero-point energy unless they say so. The slab is Ti24Si48, with its lowest 30 atoms held, in a cell of 1.36 nm² by 25 Å, with a dipole correction. Its k-mesh is 2×2 shifted for structures and 3×3 for energies, which are extrapolated from a Gaussian smearing of 0.2 eV. Each energy had a search for lower electronic states. rev-vdW-DF2's also tested for a magnet, and the other methods have spin only where it found one. Wavenumbers are with the slab held still, so by the reduced mass the stretch of a bond to one of its atoms is too low, by up to about half where that atom is much the lighter. Reactants and products are each at their lowest found, and apart, from runs that aren't among those timed here. Atoms count as bonded within 1.22 times the sum of their covalent radii plus 0.1 Å, and hollows of different stacking aren't told apart.", "search": "The learned potential PET-MAD began 18 scans and 40 guesses with the bonds half made, and refined the lowest, which it also tried at 24 other places. Another learned potential climbed from 32 copies of the lowest tops. DFT tried 4 of the lowest paths, and a lower one may exist. Moves between sites and conformers are taken to be faster than the step. One calculator jumped between all these structures, which is the likely cause of any warning on its trajectory's energy.", "known_errors": ["Against 15 barriers of small molecules on Ru, Rh, Ir and NiAl, derived from measurements (three are those of functionals that match molecular beams, one of them RPBE), the mean absolute error was 0.41 eV (46% of the mean size) in rev-vdW-DF2, 0.50 (55%) in r²SCAN+rVV10, 0.35 (39%) in optB88-vdW and 0.16 (18%) in RPBE. On average rev-vdW-DF2 put the 7 from the gas 0.56 eV (77%) too low, the 5 splittings on the surface 0.29 eV (31%) too low and the 3 recombinations 0.28 eV (22%) too high. In rev-vdW-DF2, 29 differences between them of over 0.2 eV (0.87 on average) were 58% off, and 86% had the right sign. So rev-vdW-DF2 missed our pass mark (0.2 eV and 25%, with differences under 50% off and 85% right in sign). RPBE met it. Trends between faces are barely tested. No measured case had a halogen, a precursor or a large ligand, or was on Mo or a silicide.", "In all 26 whole reactions that were checked against tabulated enthalpies (of metal halides, carbonyls and RuO₄), all four methods put the way from the gaseous precursor to the film too far uphill, by a mean 1.6 to 1.9 eV a molecule (47% to 57% of the mean size). Their spread doesn't show this error, and how it's shared among the steps is unknown.", "A random 162 steps were searched again on PET-MAD alone, about three times as hard and from another seed. In rev-vdW-DF2 its top was over 0.1 eV lower (about 14% of a typical barrier) in 24, and that much higher in 11. Only 10 of the lower ones were converged saddles that lead to the products, and those were at most 0.5 eV lower.", "As a test of the program alone, VASP made r²SCAN+rVV10 single points on the same structures for 1099 steps of smaller fragments without spin. Its barriers differed from our DFT code's by a mean 0.004 eV (0.6% of their mean size), and by at most 0.03."], "outcome": "The top is a saddle that was converged on DFT's forces, with a negative curvature along its mode. DFT relaxations from its two sides gave the structures before and after it. Those could stop at 0.05 eV/Å, so either may be a shelf and no true minimum.", "top_above_the_reactants_eV": {"rev-vdW-DF2": 0.92, "r²SCAN+rVV10": 0.96, "optB88-vdW": 0.96, "RPBE": 1.05, "range": "0.13 eV, 13% of their mean size (0.04 eV without RPBE)"}, "reaction_energy_eV": {"rev-vdW-DF2": 0.29, "r²SCAN+rVV10": 0.31, "optB88-vdW": 0.38, "RPBE": 0.56, "range": "0.27 eV, 70% of their mean size (0.09 eV without RPBE)", "signs": "agree"}, "rates": {"about": "By transition-state theory, at kT/h over the highest in free energy of the top and the two sides, with no tunnelling, diffusion or count of equivalent paths. Where two fragments meet, a constant is per site, and is to be multiplied by both coverages. The adsorbate's atoms vibrate harmonically on a rigid slab, with imaginary modes and those under 50 cm⁻¹ raised to that, which understates the entropy of what is loosely bound.", "°C": [200, 300, 400], "forward": {"rev-vdW-DF2_zero_point_change_to_the_top_eV": -0.16, "rev-vdW-DF2_prefactor_over_the_top_at_300_°C_per_s": "2.1e+12", "log10_rate_constant_per_s": {"rev-vdW-DF2": [4.2, 5.6, 6.7], "r²SCAN+rVV10": [3.7, 5.3, 6.4], "optB88-vdW": [3.7, 5.3, 6.4], "RPBE": [2.8, 4.5, 5.7], "range": [1.4, 1.1, 1.0], "range_without_RPBE": [0.5, 0.3, 0.3]}}, "backward": {"rev-vdW-DF2_zero_point_change_to_the_top_eV": 0.01, "rev-vdW-DF2_prefactor_over_the_top_at_300_°C_per_s": "5.2e+12", "log10_rate_constant_per_s": {"rev-vdW-DF2": [5.9, 7.1, 8.0], "r²SCAN+rVV10": [5.6, 6.9, 7.8], "optB88-vdW": [6.4, 7.5, 8.3], "RPBE": [7.4, 8.3, 9.0], "range": [1.8, 1.4, 1.2], "range_without_RPBE": [0.8, 0.6, 0.5]}}}, "in_rev-vdW-DF2": {"apart": {"Ti(N(CH3)2)2*": "Ti to 4 Si and 2 Ti; N to 1 Si (×2)", "Ti(CH3NCH2)(N(CH3)2)*": "Ti to 4 Si and 2 Ti; C to 1 Ti; N to 1 Si (×2)", "H*": "H to 1 Si and 1 Ti"}, "along_the_path": {"before": {"eV_against_the_top_on_the_structures_mesh": -0.92, "parting_C11–H14_Å": 1.1, "bonded": "Ti to 4 Si and 2 Ti; N to 1 Si (×2)"}, "top": {"eV_against_the_top_on_the_structures_mesh": 0.0, "parting_C11–H14_Å": 1.65, "bonded": "Ti to 4 Si and 2 Ti; N to 1 Si (×2); H to 1 Si"}, "after": {"eV_against_the_top_on_the_structures_mesh": -0.28, "parting_C11–H14_Å": 2.44, "bonded": "Ti to 4 Si and 1 Ti; N to 1 Si (×2); H to 1 Si"}}, "at_the_top": {"bonds_to_the_slab_Å": {"Ti1–Si(s)": [2.53, 2.62, 2.7, 2.75], "Ti1–Ti(s)": [2.76, 3.2], "N6–Si(s)": [1.86], "H14–Si(s)": [1.9], "N15–Si(s)": [1.87]}, "own_bonds_Å": {"Ti1–N6": 2.32, "C2–N6": 1.47, "N6–C7": 1.47, "Ti1–C11": 2.24, "Ti1–H14": 1.81, "Ti1–N15": 2.15, "C11–N15": 1.43, "N15–C16": 1.47}, "bader_charge_e": -0.55, "bader_charges_e": {"Ti1": 1.28, "C2": 0.31, "N6": -1.38, "C7": 0.3, "C11": 0.12, "N15": -1.41, "C16": 0.32}, "work_function_eV": {"clean": 4.68, "with_it": 3.72}, "d_band_centre_of_the_bonded_atoms_when_clean_eV": 1.08, "largest_move_of_a_slab_atom_Å": 0.32, "wavenumbers_cm-1": "975i 77 95 111 122 141 164 176 194 214 226 238 251 261 269 272 355 374 440 481 491 575 816 892 894 1022 1040 1059 1072 1098 1115 1126 1170 1186 1205 1382 1392 1406 1417 1419 1423 1432 1435 1444 1452 1570 2886 2889 2904 2940 2947 2948 2972 2980 2990 2999 3018", "structure_Å": "Ti1 0.00 0.00 0.82; C2 -0.06 -2.59 2.86; H3 -0.96 -2.86 2.29; H4 0.43 -3.52 3.19; H5 -0.36 -2.02 3.75; N6 0.85 -1.79 2.02; C7 2.06 -1.43 2.77; H8 1.80 -0.82 3.65; H9 2.74 -0.86 2.13; H10 2.59 -2.34 3.13; C11 -0.40 1.37 2.55; H12 -0.28 2.46 2.64; H13 -0.20 0.85 3.50; H14 0.79 1.52 1.41; N15 -1.60 0.93 1.91; C16 -2.58 0.21 2.73; H17 -2.10 -0.62 3.28; H18 -3.06 0.89 3.45; H19 -3.36 -0.22 2.07; Ti(s) -0.37 0.25 -1.90; Ti(s) 2.58 -0.54 -1.01; Si(s) -1.20 -2.01 -0.63; Si(s) 1.43 1.72 -0.36; Si(s) 1.09 -2.31 0.25; Si(s) -2.06 1.65 0.24"}}, "run_times": ["a search for a fragment's poses with the learned potential PET-MAD (91 atoms): 650 s on 16 vCPUs (AMD EPYC).", "a search for a step's saddles with the learned potential PET-MAD (91 atoms): 523 s on 16 vCPUs (AMD EPYC).", "rev-vdW-DF2 search for a saddle and its ends in our DFT code, with the learned potential PET-MAD choosing the steps, 2 runs (91 atoms): 492 to 1,137 s each on 16 vCPUs (AMD EPYC).", "rev-vdW-DF2 relaxation of a slab in our DFT code (72 atoms): 25 s on 16 vCPUs (AMD EPYC).", "rev-vdW-DF2 single point on a slab in our DFT code, with a search for lower electronic states, 3 runs (72 to 91 atoms): 14 to 323 s each on 16 vCPUs (AMD EPYC).", "r²SCAN+rVV10 single point on a slab in our DFT code, with a search for lower electronic states, 2 runs (72 to 91 atoms): 85 to 169 s each on 16 vCPUs (AMD EPYC).", "optB88-vdW single point on a slab in our DFT code, with a search for lower electronic states, 2 runs (72 to 91 atoms): 27 to 59 s each on 16 vCPUs (AMD EPYC).", "RPBE single point on a slab in our DFT code, with a search for lower electronic states, 2 runs (72 to 91 atoms): 19 to 41 s each on 16 vCPUs (AMD EPYC).", "searches for saddles and their ends with a learned potential, and not DFT (91 atoms): 8 s on one shared H100.", "rev-vdW-DF2 force constants of an adsorbate by finite differences in our DFT code, 4 runs (91 atoms): 388 to 773 s each on 16 vCPUs (AMD EPYC)."]}